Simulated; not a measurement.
{"formula": "Fe21O23", "space_group": "P1", "property": "vacancy", "of": {"defect": "Fe vacancy", "charge": 0}, "method": {"name": "r²SCAN+U (U = 2.5 eV on Fe) supercell, relaxed in a fixed cell", "program": "dft", "known_error": ""}, "notes": ["Only the neutral defect was calculated, though in a crystal with a gap a charged one may cost less.", "An element's sites are numbered in the order in which the structure lists them.", "The remaining notes are on the crystal's structure and ground state.", "In our tests on oxides, the gap in r²SCAN with a U missed measured ones by 0.5 eV on average, and was about as often too wide as too narrow.", "r²SCAN+U can choose the wrong magnetic order, or give one to a crystal that really has none."], "caution": "The crystal's structure or ground state is in some doubt; see the notes after the results.", "values": {"formation_energy_with_its_atom_put_in_its_element_eV": null, "element_as": null, "change_of_net_moment_muB": null}, "structure": {"cell": {"a": 6.864, "b": 8.032, "c": 9.658, "alpha": 82.28, "beta": 73.12, "gamma": 64.49}, "sites": [["Fe", "1a", 0, 0, 0], ["Fe", "1a", 0.0155, 0.4384, 0.3542], ["Fe", "1a", 0.0649, 0.8788, 0.7088], ["Fe", "1a", 0.1023, 0.313, 0.0538], ["Fe", "1a", 0.1659, 0.7366, 0.4001], ["Fe", "1a", 0.2531, 0.614, 0.0988], ["Fe", "1a", 0.2871, 0.0572, 0.4436], ["Fe", "1a", 0.3349, 0.4763, 0.7893], ["Fe", "1a", 0.3858, 0.9031, 0.1414], ["Fe", "1a", 0.4134, 0.3567, 0.4825], ["Fe", "1a", 0.4573, 0.8024, 0.8232], ["Fe", "1a", 0.5124, 0.2205, 0.1805], ["Fe", "1a", 0.5509, 0.6487, 0.521], ["Fe", "1a", 0.5763, 0.0978, 0.8763], ["Fe", "1a", 0.6688, 0.9648, 0.578], ["Fe", "1a", 0.7313, 0.3953, 0.9245], ["Fe", "1a", 0.7691, 0.8174, 0.2716], ["Fe", "1a", 0.8183, 0.2624, 0.6243], ["Fe", "1a", 0.8396, 0.7085, 0.9725], ["Fe", "1a", 0.8886, 0.1375, 0.3132], ["Fe", "1a", 0.9445, 0.5591, 0.6688], ["O", "1a", 0.0172, 0.4527, 0.8796], ["O", "1a", 0.085, 0.8549, 0.2008], ["O", "1a", 0.1092, 0.2974, 0.5459], ["O", "1a", 0.1572, 0.7469, 0.9077], ["O", "1a", 0.2003, 0.1783, 0.2454], ["O", "1a", 0.2334, 0.6046, 0.6063], ["O", "1a", 0.2999, 0.0546, 0.9607], ["O", "1a", 0.3192, 0.4707, 0.289], ["O", "1a", 0.3741, 0.8965, 0.6298], ["O", "1a", 0.3991, 0.3654, 0.9892], ["O", "1a", 0.4297, 0.8124, 0.343], ["O", "1a", 0.5364, 0.2215, 0.6631], ["O", "1a", 0.5328, 0.6556, 0.0098], ["O", "1a", 0.5761, 0.0904, 0.3814], ["O", "1a", 0.6566, 0.5164, 0.7178], ["O", "1a", 0.6848, 0.9564, 0.0852], ["O", "1a", 0.7312, 0.3934, 0.4371], ["O", "1a", 0.775, 0.8331, 0.7667], ["O", "1a", 0.8426, 0.2391, 0.1129], ["O", "1a", 0.8566, 0.7159, 0.4622], ["O", "1a", 0.8591, 0.146, 0.8178], ["O", "1a", 0.9768, 0.5602, 0.1512], ["O", "1a", 0.9888, 0.02, 0.5041]], "relaxed_in": "r²SCAN+U (U = 2.5 eV on Fe)", "starting_structure": "a calculated one from the Materials Project"}, "ground_state": {"method": "r²SCAN+U", "program": "dft", "energy_above_hull_meV_per_atom": 42, "magnetic_order": "antiferromagnetic"}, "notes_on_the_results": {"notes": ["Its energy isn't settled. It changes how the orbitals are filled over 5.1 Å away, so the supercell has left the crystal's state. In a supercell of 264 atoms that repeats every 12.6 Å, the calculation gave 0.61 eV for the vacancy on Fe3, against Fe's fitted energy. The cell's net moment changed by 4.00 μB. A lone vacancy's energy in this crystal may be very different, so nothing here counts as a value. A learned potential (PET-OMat) finds the crystal itself ready to distort, which may be its own error, so DFT started from the undistorted crystal. There was no general search for other minima, and one may be lower. Four further starting structures for DFT, on one of the sites, had a new bond between two of the vacancy's anions, or one anion moved into the empty site. Those gave no clearly lower form.", "The remaining notes are on the crystal's structure and ground state.", "The lowest calculated mixture of competing phases rests on the fitted energy of Fe, with which that metal's compounds are usually off by 0.1 eV for each of its atoms, and seldom by over 0.3. Alloys and other metal-rich compounds of Fe are left out in r²SCAN+U, and one of them might lower the mixture."]}, "run_times": {"this_property": ["Choice of a supercell: 2 s on 16 vCPUs (AMD EPYC).", "The learned potential PET-OMat, relaxations of a supercell with a vacancy (263 atoms, 21 defect positions): 3.2 min on 16 vCPUs (AMD EPYC).", "r²SCAN+U relaxation in a fixed cell, 33 runs (4 k-points, spin-polarised): from 20 min (263 atoms, 9 steps) to 1.9 h (263 atoms, 32 steps) on 32 vCPUs, summing to 30 h.", "r²SCAN+U relaxation in a fixed cell, 11 runs (263 atoms, 4 k-points, spin-polarised): from 56 s (11 steps) to 2.0 min (28 steps) on one H100 GPU, summing to 16 min.", "r²SCAN+U single point (88 atoms, 12 k-points, spin-polarised): 4.2 min on 4 vCPUs (Intel Xeon 6975P-C).", "r²SCAN+U single point (88 atoms, 24 k-points, spin-polarised): 3.4 min on 16 vCPUs (AMD EPYC).", "r²SCAN+U single point, 6 runs (263 atoms, 8 k-points, spin-polarised): 8.0 to 10 min each on 32 vCPUs (AMD EPYC), summing to 55 min.", "r²SCAN+U single point, 5 runs (8 k-points, spin-polarised): from 19 s (263 atoms) to 40 s (264 atoms) on one H100 GPU, summing to 2.0 min.", "The DFT code, 24 runs: 22 min to 1.8 h each on 32 vCPUs, summing to 18 h.", "The DFT code, 12 runs: 45 s to 2.0 min each on one H100 GPU, summing to 18 min.", "r²SCAN+U relaxation in a fixed cell, with its SCF unconverged, 3 runs (263 atoms, 4 k-points, spin-polarised): 6.2 to 11 min each on one H100 GPU, summing to 23 min.", "r²SCAN+U relaxation in a fixed cell, with its SCF unconverged, 2 runs (263 atoms, 4 k-points, spin-polarised): 90 min to 4.7 h each on 32 vCPUs.", "r²SCAN+U relaxation in a fixed cell, out of memory, 2 runs (263 atoms, 4 k-points, spin-polarised): 38 to 50 s each on 32 vCPUs (Intel Xeon).", "r²SCAN+U relaxation in a fixed cell, 3 runs (263 atoms, 4 k-points, spin-polarised): from 47 min (15 steps) to 74 min (29 steps) on 32 vCPUs (AMD EPYC), summing to 3.2 h.", "r²SCAN+U relaxation in a fixed cell (263 atoms, 4 k-points, spin-polarised, 36 steps): 3.0 min on one H100 GPU.", "r²SCAN+U relaxation in a fixed cell (263 atoms, 4 k-points, spin-polarised, 25 steps): 2.0 h on 16 vCPUs (AMD EPYC).", "The DFT code: 2.5 min on one H100 GPU.", "r²SCAN+U single point (263 atoms, 8 k-points, spin-polarised): 19 s on one H100 GPU.", "r²SCAN+U single point (263 atoms, 8 k-points, spin-polarised): 18 min on 16 vCPUs (AMD EPYC).", "Together these used 1910 vCPU-hours and 65 min of an H100.", "Its runs, timed or not, include those on the perfect crystal, but not any shared ones behind its element's energy."]}}